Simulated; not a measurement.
{"formula": "Fe5Sn", "space_group": "Cmmm", "property": "plasma frequency and Fermi velocity", "method": {"name": "r²SCAN", "program": "The DFT code and BoltzTraP2 26.3.1", "known_error": "In our tests on 28 metals, its plasma frequencies missed the measured ones by 13% in the median and were mostly too high, most of all in the magnets Fe and FeSn, at 1.7 and 2.6 times the measured."}, "notes": ["BoltzTraP2 interpolated the bands from 2967 irreducible k-points. The sums over the Fermi surface are at 300 K, without spin–orbit coupling. The plasma frequency is Drude's, unscreened. All electrons are taken to have one mean free path λ, which isn't calculated. Correlations that make electrons heavier are left out.", "These are the figures of the magnetic order that is given, and can change much with that order.", "The remaining notes are on the crystal's structure and ground state.", "r²SCAN puts the magnetic metals Cr, Fe and Co too low in energy beside many of their compounds, so one that has been made can seem unstable, most of all where that element is among its competing phases. r²SCAN puts grey tin, the reference for Sn, about 0.1 eV per atom too far below white tin, the metal (against the real difference in Mehl et al., arXiv:2010.07168). So a metal's formation energy can be about 0.1 eV too high for each Sn atom, as our fit to measured intermetallics also finds, with a wide scatter. That changes its energy above the hull only where elemental Sn is a competing phase.", "r²SCAN can give a metal moments that are too large, or that the real one lacks, and can choose the wrong order."], "values": {"plasma_frequency_eV": 5.53, "rms_fermi_velocity_1e5_m_per_s": 4.69, "resistivity_times_mean_free_path_1e-16_ohm_m2": 10.3, "lowest_plasma_frequency_eV": 5.49, "highest_plasma_frequency_eV": 5.58, "resistivity_times_mean_free_path_along_best_axis_1e-16_ohm_m2": 9.8, "resistivity_times_mean_free_path_along_worst_axis_1e-16_ohm_m2": 11.4, "spin_polarisation_of_current_percent": 72}, "structure": {"cell": {"a": 4.204, "b": 8.873, "c": 4.238}, "sites": [["Fe", "2a", 0, 0, 0], ["Fe", "4i", 0, 0.3229, 0], ["Fe", "4j", 0, 0.1778, 0.5], ["Sn", "2c", 0.5, 0, 0.5]], "relaxed_in": "r²SCAN", "starting_structure": "a calculated one from the Alexandria database"}, "ground_state": {"method": "r²SCAN", "program": "dft", "energy_above_hull_meV_per_atom": 54, "magnetic_order": "ferromagnetic"}, "notes_on_the_results": {"notes": ["The plasma frequency is 5.58 eV along b, 5.51 along a and 5.49 along c, with a root mean square of 5.53.", "The resistivity times λ is 9.80 × 10⁻¹⁶ Ω m² along a, 9.89 along b and 11.4 along c, with a harmonic mean of 10.3.", "The mean plasma frequency is 5.13 eV for the majority spin and 2.05 eV for the minority spin, which add in squares. In these sums the two spins have 0.17 and 0.53 states per eV and atom, with root-mean-square velocities of 8.84 and 2.00 × 10⁵ m/s. With one relaxation time, the current's spin polarisation is 72%, in favour of the majority spin."]}, "run_times": {"this_property": ["r²SCAN single point with band energies, 12 runs (6 atoms, 1,152 k-points, spin-polarised): from 14 s (bands at 170 k-points) to 25 s (bands at 593 k-points) on 16 vCPUs (AMD EPYC), summing to 3.6 min.", "BoltzTraP2, band interpolation and Boltzmann transport, 4 runs (6 atoms, 10 bands): from 21 s (170 irreducible k-points) to 81 s (2,967 irreducible k-points) on 4 vCPUs (AMD EPYC), summing to 2.6 min.", "Together these used 68 vCPU-minutes."]}}